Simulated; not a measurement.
{"formula": "MnSb2S4", "space_group": "C2/m", "property": "electric field gradients and quadrupole couplings", "method": {"name": "r²SCAN+rVV10", "program": "dft", "known_error": "In our tests on 74 crystals, none a known magnet or with a U, 83 quadrupole couplings lay typically 10% from the measured ones, but small ones can be far off, and in four salts with nearly degenerate d orbitals Fe's Mössbauer splittings were mostly 1.6 to 3 times too large."}, "notes": ["The gradients are for atoms at rest. Vzz is the tensor's principal value of largest size. A coupling is the size of eQVzz/h, for the isotope's tabulated quadrupole moment Q (Stone, IAEA, INDC(NDS)-0833, 2021). A site's number counts its element's sites in the structure's order.", "Spin–orbit coupling is left out, which can move the gradients at and beside Sb. In our tests it moved some heavy elements' by next to nothing, and Bi's in Bi₂Se₃ by over half.", "The gradients are those of the magnetic state, whose order, uneven filling of the orbitals or slight distortion can give a site a gradient or an asymmetry that the structure's symmetry forbids. Where it makes a site's atoms differ, the largest is given. An NQR line leaves out the hyperfine field of that order, which would split it.", "The remaining notes are on the crystal's structure and ground state.", "A non-collinear magnetic order, of which none was calculated, may be lower.", "Without a U, the gap in r²SCAN+rVV10 of a compound with moments on an open d shell can be several times too narrow.", "r²SCAN+rVV10 can choose the wrong magnetic order, or give one to a crystal that really has none."], "values": {"sites": {"Mn1": {"Vzz_1e21_V_per_m2": -3.74, "asymmetry": 0.08, "isotope": "55Mn", "quadrupole_coupling_size_MHz": 29.8, "highest_NQR_line_MHz": 8.94}, "Mn2": {"Vzz_1e21_V_per_m2": -1.26, "asymmetry": 0.53, "isotope": "55Mn", "quadrupole_coupling_size_MHz": 10.1, "highest_NQR_line_MHz": 2.87}, "Sb1": {"Vzz_1e21_V_per_m2": -15.4, "asymmetry": 0.16, "Vzz_axis": "at 34° to its shortest bond (to S)", "isotope": "121Sb", "quadrupole_coupling_size_MHz": 202, "highest_NQR_line_MHz": 60.3}, "Sb2": {"Vzz_1e21_V_per_m2": -20.5, "asymmetry": 0.12, "Vzz_axis": "at 27° to its shortest bond (to S)", "isotope": "121Sb", "quadrupole_coupling_size_MHz": 270, "highest_NQR_line_MHz": 80.7}, "S1": {"Vzz_1e21_V_per_m2": -9.41, "asymmetry": 0.31, "isotope": "33S", "quadrupole_coupling_size_MHz": 15.8, "highest_NQR_line_MHz": 8.02}, "S2": {"Vzz_1e21_V_per_m2": -9.26, "asymmetry": 0.42, "isotope": "33S", "quadrupole_coupling_size_MHz": 15.5, "highest_NQR_line_MHz": 8.0}, "S3": {"Vzz_1e21_V_per_m2": 8.82, "asymmetry": 0.32, "isotope": "33S", "quadrupole_coupling_size_MHz": 14.8, "highest_NQR_line_MHz": 7.53}, "S4": {"Vzz_1e21_V_per_m2": 7.36, "asymmetry": 0.37, "isotope": "33S", "quadrupole_coupling_size_MHz": 12.3, "highest_NQR_line_MHz": 6.31}}}, "structure": {"cell": {"a": 12.557, "b": 3.802, "c": 15.074, "beta": 113.93}, "sites": [["Mn", "2a", 0, 0, 0], ["Mn", "2c", 0, 0, 0.5], ["Sb", "4i", 0.2313, 0, 0.3736], ["Sb", "4i", 0.3547, 0, 0.1305], ["S", "4i", 0.0069, 0, 0.1674], ["S", "4i", 0.1608, 0, 0.6724], ["S", "4i", 0.3442, 0, 0.9624], ["S", "4i", 0.3876, 0, 0.5411]], "relaxed_in": "r²SCAN+rVV10", "starting_structure": "a calculated one from the Materials Project"}, "ground_state": {"method": "r²SCAN+rVV10", "program": "dft", "energy_above_hull_meV_per_atom": 2, "magnetic_order": "antiferromagnetic"}, "notes_on_the_results": {"notes": ["By Löwdin's projections, Sb1's p orbital along the axis of Vzz holds 0.87 electrons, and the two across it 0.74 each on average; Sb2's p orbital along the axis of Vzz holds 0.89 electrons, and the two across it 0.73 each on average. These counts move charge from anions to cations, so they compare only between sites with like neighbours, and to about 0.03 electron. So small an imbalance says little about the gradient."]}, "run_times": {"this_property": ["r²SCAN+rVV10 single point with electric field gradients (28 atoms, 72 k-points, spin-polarised): 62 s on 16 vCPUs (Intel Xeon).", "r²SCAN+rVV10 single point (28 atoms, 72 k-points, spin-polarised): 98 s on 16 vCPUs (Intel Xeon).", "Together these used 43 vCPU-minutes."]}}